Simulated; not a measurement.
{"formula": "CsOH", "space_group": "Cmc2_1", "property": "relaxed structure and ground state", "method": {"name": "vdW-DF2", "program": "VASP 6.6.1", "in_general": "The crystal is relaxed with density functional theory in VASP, a plane-wave PAW code, using vdW-DF2, a nonlocal van der Waals functional, with spin. DFT starts from a learned potential's guess (PET-MAD or PET-OMat) where that lies near the starting structure, and from the starting structure too where the guess goes far. A few collinear magnetic orders are tried wherever a moment survives, and the relaxation keeps the starting symmetry unless such an order lowers it. All this is at 0 K, for perfectly ordered crystals, without zero-point energy, spin–orbit coupling or a Hubbard U. VASP gives the energies, forces and stresses, and our own optimiser moves the atoms and the cell, with the stress corrected for the finite cutoff.", "caveats": ["At room temperature it is in Cmcm, with each H in one of two places at random. This is an ordered model of it."]}, "structure": {"cell": {"a": 4.476, "b": 12.009, "c": 4.592}, "sites": [["Cs", "4a", 0, 0.1399, 0], ["O", "4a", 0, 0.394, 0.0339], ["H", "4a", 0, 0.4571, 0.9007]], "relaxed_in": "vdW-DF2", "starting_structure": "a calculated one from the Materials Project", "before_relaxation": {"space_group": "Cmc2_1", "cell": {"a": 4.322, "b": 11.383, "c": 4.504}, "sites": [["Cs", "4a", 0, 0.1384, 0], ["O", "4a", 0, 0.4083, 0.0287], ["H", "4a", 0, 0.467, 0.8709]]}}, "values": {"volume_Å3_per_atom": 20.57, "density_g_per_cm3": 4.03, "formation_energy_eV_per_atom": -1.43, "band_gap_eV": 3.36, "least_direct_gap_eV": 3.36, "magnetic_order": "none"}, "notes_on_the_results": {"notes": ["Relaxed CsOH: space group Cmc2_1, 6 atoms in the primitive cell, 20.57 Å³ per atom, 4.03 g/cm³", "Neighbours: Cs has 7 O at 3.06 to 3.71 Å. O has 1 H at 0.97 Å and 7 Cs at 3.06 to 3.71 Å. H has 1 O at 0.97 Å, and faces 1 O at 2.46 Å (O–H···O 176°).", "The strongest bonds, judged by their lengths, form layers, but the longer bonds between those, of which the shortest is Cs–O at 3.71 Å, add up to enough for the network to count as three-dimensional. They wouldn't if all were about 0.1 Å longer, so calling it three-dimensional says little about how firmly the layers hold.", "Formation energy: −1.430 eV per atom, from bcc Cs (space group Im-3m), O₂ molecules and H₂ molecules.", "Magnetism: no moments survive from a start with parallel spins.", "Band gap (vdW-DF2): 3.36 eV, direct, at Γ."]}, "run_times": {"this_calculation": ["VASP, vdW-DF2 single point, 2 runs (6 atoms): 17 s (36 k-points, spin-polarised, light settings) and 33 s (160 k-points) on 16 vCPUs (Intel Xeon).", "The learned potential PET-OMat, finite-difference Hessian to precondition DFT's relaxation (6 atoms): 10 s on 4 vCPUs (AMD EPYC).", "VASP, vdW-DF2 relaxation (6 atoms, 36 k-points, 6 steps): 88 s on 16 vCPUs (Intel Xeon).", "VASP, vdW-DF2 single point with band energies (6 atoms, 72 k-points, bands at 108 k-points): 56 s on 16 vCPUs (AMD EPYC).", "Together these used 52 vCPU-minutes."]}}